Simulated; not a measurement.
{"formula": "Mg3TaIr4", "space_group": "P4/mmm", "property": "relaxed structure and formation energy", "method": {"name": "r²SCAN", "program": "our DFT code", "known_error": "On alloys and other crystals with few anions or none in our tests, it missed measured formation enthalpies by 0.05 eV per atom and volumes by 1.5% on average. Its competing phases and elements may have used any of our builds. Put on one zero, their energies agreed within 0.13 meV per atom in nine of ten, but about one magnetic run in fifty ended in another state."}, "notes": ["A learned potential took the relaxation's first steps, and DFT finished it. No distortion of lower symmetry was looked for, except any that an order of spins or orbitals brings, so the crystal may be unstable against one.", "The values with spin–orbit coupling rest on a further run, with no atom moved. All the others leave it out. In our tests on six compounds, our DFT code and VASP differed by 0.01 eV per atom on average in the coupling's effect on the formation energy.", "The hull is built from a list of measured and predicted phases of these elements, in the same method. Most of those were relaxed by a learned potential and then loosely by DFT, which in a few left the potential's cell as it was.", "In our tests the cohesive energies of 22 transition metals missed by 0.4 eV per atom on average, and a compound carries its elements' errors in proportion.", "The states at the Fermi level are averaged over about 0.1 eV.", "A label such as Mg1 counts that element's sites, in the structure's order.", "The formation energy is relative to hcp Mg, bcc Ta and fcc Ir.", "Our list of phases has no other structure of this formula, so none was compared."], "values": {"formation_energy_eV_per_atom": -0.618, "energy_above_hull_meV_per_atom": 0, "cohesive_energy_eV_per_atom": 5.82, "band_gap_eV": 0.0, "states_at_fermi_level_per_eV_per_atom": 0.22, "unenhanced_sommerfeld_coefficient_mJ_per_K2_per_mol_of_atoms": 0.51, "density_g_per_cm3": 14.16, "volume_Å3_per_atom": 14.99, "magnetic_order": "none", "formation_energy_with_spin_orbit_eV_per_atom": -0.602, "band_gap_with_spin_orbit_eV": 0.0, "states_at_fermi_level_with_spin_orbit_per_eV_per_atom": 0.2, "dimensions_of_bonding": 3, "is_polar": false, "nearest_neighbours_Å": {"Mg–Ir": 2.68, "Ta–Ir": 2.68}, "neighbours": {"Mg1": "8 Ir at 2.70 Å and 6 Mg at 3.11 Å", "Mg2": "8 Ir at 2.68 Å, 4 Ta at 3.11 Å and 2 Mg at 3.11 Å", "Mg3": "8 Ir at 2.70 Å, 4 Mg at 3.11 Å and 2 Ta at 3.11 Å", "Ta": "8 Ir at 2.68 Å and 6 Mg at 3.11 Å", "Ir": "6 Mg (2 at 2.68 and 4 at 2.70 Å), 2 Ta at 2.68 Å and 6 Ir (1 at 3.07, 4 at 3.11 and 1 at 3.15 Å)"}, "lowest_mixture_of_other_formulas": [{"formula": "Mg2TaIr3", "space_group": "Cmmm", "share_of_atoms": 0.5, "formation_energy_eV_per_atom": -0.649, "structure_is_from": "Alexandria"}, {"formula": "Mg5TaIr6", "space_group": "Immm", "share_of_atoms": 0.5, "formation_energy_eV_per_atom": -0.527, "structure_is_from": "Alexandria"}], "energy_above_that_mixture_meV_per_atom": -30}, "structure": {"cell": {"a": 4.393, "c": 6.215}, "sites": [["Mg", "1a", 0, 0, 0], ["Mg", "1b", 0, 0, 0.5], ["Mg", "1c", 0.5, 0.5, 0], ["Ta", "1d", 0.5, 0.5, 0.5], ["Ir", "4i", 0, 0.5, 0.2532]], "relaxed_in": "r²SCAN", "before_relaxation": {"source": "a calculated one from the Alexandria database", "space_group": "P4/mmm", "cell": {"a": 4.437, "c": 6.24}, "sites": [["Mg", "1a", 0, 0, 0], ["Mg", "1b", 0, 0, 0.5], ["Mg", "1c", 0.5, 0.5, 0], ["Ta", "1d", 0.5, 0.5, 0.5], ["Ir", "4i", 0, 0.5, 0.2535]]}}, "notes_on_the_results": {"notes": ["The relaxed crystal is itself among the listed phases, one from Alexandria.", "No lower state came from starting with parallel spins."]}, "run_times": {"relaxation_and_ground_state": ["The learned potential PET-MAD, first guess at the structure, which DFT may not use (8 atoms): 14 s on 4 vCPUs (AMD EPYC).", "Our DFT code, r²SCAN single point, 5 runs (8 atoms): from 7 s (256 k-points, light settings) to 11 s (720 k-points) on 4 vCPUs (AMD EPYC), summing to 47 s.", "Our DFT code, r²SCAN relaxation (8 atoms, 294 k-points, 5 steps): 13 s on 4 vCPUs (AMD EPYC).", "Our DFT code, r²SCAN relaxation (8 atoms, 720 k-points, 4 steps): 8 s on 16 vCPUs (AMD EPYC).", "Our DFT code, r²SCAN single point with band energies (8 atoms, 392 k-points, bands at 186 k-points): 16 s on 4 vCPUs (AMD EPYC).", "Our DFT code, r²SCAN single point with density of states (8 atoms, 245 k-points, 1,960-point k-mesh for the density of states): 11 s on 4 vCPUs (AMD EPYC).", "Our DFT code, r²SCAN+SOC single point with density of states (8 atoms, 245 k-points, 1,960-point k-mesh for the density of states): 20 s on 16 vCPUs (AMD EPYC).", "Together these used 14 vCPU-minutes."]}}